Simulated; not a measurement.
{"formula": "CaMg30CrO32", "space_group": "P4/mmm", "property": "effective masses", "method": {"name": "r²SCAN+U without spin–orbit coupling or phonons, as the bare bands' conductivity masses, averaged over each edge's carriers at 300 K", "program": "The DFT code and BoltzTraP2 26.3.1"}, "notes": ["A carrier's mass is the harmonic mean over directions.", "The distance to the next band is the least at one k-point, among the states within 0.1 eV of the edge.", "A density-of-states mass is that of one band with both spins which would hold as many carriers.", "The moments are held in their order, which a real crystal may have lost at 300 K. Another order, even of nearly the same energy, can halve or double a heavy mass.", "Values are capped at 50 mₑ. A heavier mass is only rough, and the interpolation's noise can make it far too light.", "The calculated cell is nearly 32 copies of a smaller one. That folds the bands, so the next band can be the same one, brought from another wavevector.", "These masses can depend strongly on the U, and with the same U two codes differed by a quarter in one of our tests. Real carriers in such a crystal may hop as small polarons, which are left out.", "The remaining notes are on the crystal's structure and ground state.", "In our tests on oxides, the gap in r²SCAN with a U missed measured ones by 0.5 eV on average, and was about as often too wide as too narrow.", "r²SCAN+U can choose the wrong magnetic order, or give one to a crystal that really has none."], "caution": "Some of these results are doubtful; see the notes after them.", "values": {"electron_mass_mₑ": 29, "electron_masses_by_direction_mₑ": {"in the ab plane": 20, "along c": "over 50"}, "electron_density_of_states_mass_mₑ": 8.6, "effective_density_of_conduction_states_at_300_K_per_cm3": 6.3e+20, "distance_to_the_next_conduction_band_of_its_spin_eV": 0.05, "distance_to_the_conduction_bottom_of_the_other_spin_eV": 0.09, "hole_mass_mₑ": 34, "hole_masses_by_direction_mₑ": {"in the ab plane": "over 50", "along c": 12}, "hole_density_of_states_mass_mₑ": 8.5, "effective_density_of_valence_states_at_300_K_per_cm3": 6.2e+20, "distance_to_the_next_valence_band_of_its_spin_eV": 1.69, "distance_to_the_valence_top_of_the_other_spin_eV": "over 3"}, "structure": {"cell": {"a": 8.445, "c": 8.523}, "sites": [["Ca", "1a", 0, 0, 0], ["Mg", "1b", 0, 0, 0.5], ["Mg", "1d", 0.5, 0.5, 0.5], ["Mg", "2e", 0, 0.5, 0.5], ["Mg", "2f", 0, 0.5, 0], ["Mg", "4j", 0.2525, 0.2525, 0], ["Mg", "4k", 0.2502, 0.2502, 0.5], ["Mg", "8s", 0.2532, 0, 0.2533], ["Mg", "8t", 0.2512, 0.5, 0.2526], ["Cr", "1c", 0.5, 0.5, 0], ["O", "2g", 0, 0, 0.2622], ["O", "2h", 0.5, 0.5, 0.2661], ["O", "4i", 0, 0.5, 0.2515], ["O", "4l", 0.2628, 0, 0], ["O", "4m", 0.2516, 0, 0.5], ["O", "4n", 0.2521, 0.5, 0], ["O", "4o", 0.2476, 0.5, 0.5], ["O", "8r", 0.25, 0.25, 0.2495]], "relaxed_in": "r²SCAN+U (U = 1 eV on Cr)", "starting_structure": "a calculated one from the Materials Project"}, "ground_state": {"method": "r²SCAN+U", "program": "dft", "energy_above_hull_meV_per_atom": 35, "magnetic_order": "ferromagnetic", "kind_of_order_is_decided_in_this_method": false}, "notes_on_the_results": {"notes": ["Electrons: 19.8 mₑ in the ab plane and 340 along c, with a harmonic mean of 28.9. Their density-of-states mass, that of one band with both spins which would hold as many carriers as all their valleys do, is 8.57 mₑ. At the edge's own wavevector, the next band of its spin lies 0.05 eV higher. Among the states within 0.1 eV of the edge, that vertical distance is no smaller. The other spin's edge lies about 0.09 eV higher.", "Holes: 290 mₑ in the ab plane and 12.4 along c, with a harmonic mean of 34.2. Their density-of-states mass, that of one band with both spins which would hold as many carriers as all their valleys do, is 8.49 mₑ. At the edge's own wavevector, the next band of its spin lies 1.77 eV lower. Among the states within 0.1 eV of the edge, that vertical distance falls to about 1.69 eV. The other spin's edge lies about 3.82 eV lower.", "The gap of these bands, 1.64 eV, is well under HSE06's, 2.78, but HSE06 can overstate the gaps of such compounds, so either may be the nearer.", "The remaining notes are on the crystal's structure and ground state.", "The lowest calculated mixture of competing phases rests on the fitted energy of Cr, with which that metal's compounds are usually off by 0.1 eV for each of its atoms, and seldom by over 0.3. Alloys and other metal-rich compounds of Cr are left out in r²SCAN+U, and one of them might lower the mixture.", "The magnetic order is undecided, since the lowest states are too close to rank with confidence. The spins lie 8.4 Å or more apart and hardly couple, so they would be paramagnetic at all but the lowest temperatures."], "on_the_method": {"known_error": "We have no test on magnets or on bands as narrow as its electrons' and holes', whose masses depend strongly on the functional and the U, and whose real carriers often hop as small polarons."}}, "run_times": {"this_property": ["r²SCAN+U single point with band energies, 8 runs (64 atoms, 128 k-points, spin-polarised): from 27 s (bands at 1 k-point) to 6.3 min (bands at 160 k-points) on 16 vCPUs, summing to 19 min.", "BoltzTraP2, band interpolation and Boltzmann transport (64 atoms, 4 bands, 100 irreducible k-points): 2 s on 4 vCPUs (AMD EPYC).", "Together these used 5.0 vCPU-hours."]}}